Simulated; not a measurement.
{"material": "LaPdPb", "space_group": "P-62m (189)", "method": "Plane-wave PAW DFT in our DFT code, on a perfect, fully ordered crystal, which may really be disordered, or stable only at another pressure or temperature. The main method, r²SCAN, relaxed it at 0 K within its space group, and searched its primitive cell for a lower electronic or magnetic state. Its Fermi surface is in r²SCAN, PBEsol, LAK (the meta-GGA of Lebeda, Aschebrock and Kümmel), HSE06 and r²SCAN with spin–orbit coupling, all from that structure and any moments, with no further search. Spin–orbit coupling is left out unless it's named. The interpolated bands were cut into sheets at a row of energies, for a thermal mean at 295 K, and Chambers's formula was summed over the electrons' semiclassical orbits on them, without magnetic breakdown. Except in any section on phonons, the scattering isn't calculated. Every state is assumed to have either the same mean free path λ or the same relaxation time, whose size then cancels from the weak-field Hall coefficient.", "definitions": "The Hall tensor R is that of E = (R B) × J, and is negative for electrons. Its mean is a third of its trace. The Hall density is 1/|eR|, from that mean, and counts the carriers only for a single round pocket. ρλ is the resistivity times an equal path, and its mean is that of the mean conductivity. The Hall mobility is the size of the mean R over the mean resistivity, so in an anisotropic metal it mixes directions. It's left out where the anisotropy is extreme, or puts it above the mobility for every choice of axes. The ballistic conductance is per area of the named plane. x lies along a, y in the plane of a and b, and z at right angles to both.", "tests": "Our tests, as shares of a Hall tensor's largest component (or of 0.5e-10 m³/C, if that is more), for assumed scattering: in the main method, finer meshes and sheets moved about 4,000 metals' tensors at 0 K by a median 0.3%, about one in 100 by over 10%, and the worst by 56%. Our own sum over the triangles stands in for the orbits where the usual sheets failed, where ρλ differs over tenfold between directions, or where the tensors at 0 and 295 K lie very far apart. In PBEsol, VASP with BoltzTraP2 repeated 131 cells of up to 8 atoms within a median 2.5% for equal paths and 5% for equal times, though a tenth were over about 20% off, and the worst 73%. The finer settings moved the mean transverse magnetoresistance at 100 T nm by a median 0.3% of itself and up to 20%, where it's over 0.001%. HSE06's k-mesh is twice as coarse as the others', and neither it nor the phonons' meshes were tested.", "lab_check": "Our Hall coefficients missed their lab check, which was fixed beforehand for equal paths. In 15 nonmagnetic compounds at room temperature, two of them silicides and none an aluminide, the main method's differed from the measured ones by a median 59%, with one sign wrong, and 5 of 14 elements' signs were wrong too. For equal times the compounds' differed by 57%, with no sign wrong. With the phonons' own scattering they differed by 39%, with no sign wrong, in the 14 that gave a value. Most of the measurements are of films or were read off figures, and three doubtful ones were left out. Other studies of three of our worst misses, which we looked for only afterwards, differ from those used by up to tenfold and lie nearer to ours, so these figures may overstate our errors up to twofold.", "series": ["Crystals in P-62m with 3 Pb, 1+2 Pd and 3 X in the primitive cell: Hall coefficients", "Crystals in P-62m with 3 La, 1+2 Pd and 3 X in the primitive cell: Hall coefficients"], "doubts": ["Some of these results are doubtful; see the notes after them."], "with_the_phonons'_scattering": "Its phonons weren't calculated, so its stability is unchecked too.", "Hall_coefficient_at_295_K_for_assumed_scattering_1e-10_m3_C": {"r²SCAN": {"equal_mean_free_paths": {"field along a": 4.32, "field along c": -24.6, "mean": -5.33}, "equal_relaxation_times": {"field along a": 3.87, "field along c": -15.1, "mean": -2.46}}, "PBEsol": {"equal_mean_free_paths": {"field along a": 4.48, "field along c": -20.8, "mean": -3.94}, "equal_relaxation_times": {"field along a": 5.37, "field along c": -17.1, "mean": -2.13}}, "LAK": {"equal_mean_free_paths": {"field along a": 5.23, "field along c": -23.5, "mean": -4.33}, "equal_relaxation_times": {"field along a": 4.54, "field along c": -14.0, "mean": -1.64}}, "HSE06": {"equal_mean_free_paths": {"field along a": 5.68, "field along c": -19.9, "mean": -2.85}, "equal_relaxation_times": {"field along a": 6.36, "field along c": -12.8, "mean": -0.04}}, "r²SCAN with spin–orbit coupling": {"equal_mean_free_paths": {"field along a": 3.12, "field along c": -22.3, "mean": -5.37}, "equal_relaxation_times": {"field along a": 4.08, "field along c": -8.7, "mean": -0.182}}}, "its_mean_for_equal_paths": {"sign": "All 5 methods with a value have it negative, though they share that assumption.", "range_across_methods_1e-10_m3_C": 2.52, "as_percent_of_their_mean_size": 58.0}, "from_that_mean": {"r²SCAN": {"sign": "as of electrons", "Hall_density_1e22_per_cm3": 1.17, "Hall_density_per_atom": 0.294, "Hall_mobility_for_each_nm_of_path_cm2_V_s": 1.29}, "PBEsol": {"sign": "as of electrons", "Hall_density_1e22_per_cm3": 1.58, "Hall_density_per_atom": 0.397, "Hall_mobility_for_each_nm_of_path_cm2_V_s": 1.01}, "LAK": {"sign": "as of electrons", "Hall_density_1e22_per_cm3": 1.44, "Hall_density_per_atom": 0.361, "Hall_mobility_for_each_nm_of_path_cm2_V_s": 1.05}, "HSE06": {"sign": "as of electrons", "Hall_density_1e22_per_cm3": 2.19, "Hall_density_per_atom": 0.549, "Hall_mobility_for_each_nm_of_path_cm2_V_s": 0.704}, "r²SCAN with spin–orbit coupling": {"sign": "as of electrons", "Hall_density_1e22_per_cm3": 1.16, "Hall_density_per_atom": 0.291, "Hall_mobility_for_each_nm_of_path_cm2_V_s": 1.34}}, "by_band_in_r²SCAN_for_equal_paths": {"about": "The bands near the Fermi level, upwards in energy, but for those with next to no part. Two that a screw axis sticks together on a face of the zone count as one.", "bands": [{"percent_of_the_conductivity": 1.1, "part_of_the_mean_Hall_coefficient_1e-10_m3_C": 1.17}, {"percent_of_the_conductivity": 5.5, "part_of_the_mean_Hall_coefficient_1e-10_m3_C": 5.04}, {"percent_of_the_conductivity": 24.0, "part_of_the_mean_Hall_coefficient_1e-10_m3_C": 6.55}, {"percent_of_the_conductivity": 41.0, "part_of_the_mean_Hall_coefficient_1e-10_m3_C": 0.231}, {"percent_of_the_conductivity": 27.5, "part_of_the_mean_Hall_coefficient_1e-10_m3_C": -17.6}, {"percent_of_the_conductivity": 0.9, "part_of_the_mean_Hall_coefficient_1e-10_m3_C": -0.713}, {"percent_of_the_conductivity": 0.0, "part_of_the_mean_Hall_coefficient_1e-10_m3_C": -0.01}]}, "magnetoresistance": {"about": "The rise of the resistivity in a field, in % and to no finer than 0.001, for equal paths. It depends only on the field times the path. A mean is over fields and currents along x, y and z. These values have no lab check.", "transverse_mean": {"r²SCAN": {"100 T nm": 0.99, "1000 T nm": 49.0}, "PBEsol": {"100 T nm": 1.0, "1000 T nm": 48.0}, "LAK": {"100 T nm": 0.94, "1000 T nm": 49.0}, "HSE06": {"100 T nm": 0.96, "1000 T nm": 50.0}, "r²SCAN with spin–orbit coupling": {"100 T nm": 0.95, "1000 T nm": 46.0}}, "longitudinal_mean": {"r²SCAN": {"100 T nm": 0.14, "1000 T nm": 2.7}, "PBEsol": {"100 T nm": 0.16, "1000 T nm": 2.9}, "LAK": {"100 T nm": 0.14, "1000 T nm": 3.0}, "HSE06": {"100 T nm": 0.15, "1000 T nm": 3.4}, "r²SCAN with spin–orbit coupling": {"100 T nm": 0.18, "1000 T nm": 3.6}}, "in_r²SCAN_at_100_T_nm": {"field along x": {"current along x": 0.2, "current along y": 0.97, "current along z": 0.34}, "field along y": {"current along x": 0.97, "current along y": 0.2, "current along z": 0.34}, "field along z": {"current along x": 1.7, "current along y": 1.7, "current along z": 0.036}}}, "Fermi_surface": {"r²SCAN": {"rho_lambda_1e-16_ohm_m2": {"along a": 60.8, "along c": 25.1, "mean": 41.2}, "mean_speed_1e5_m_s": 3.96, "ballistic_conductance_1e15_S_m2": {"(0001)": 0.233, "(10-10)": 0.13, "(11-20)": 0.13, "(10-11)": 0.224}}, "PBEsol": {"rho_lambda_1e-16_ohm_m2": {"along a": 55.7, "along c": 24.4, "mean": 39.0}, "mean_speed_1e5_m_s": 3.73, "ballistic_conductance_1e15_S_m2": {"(0001)": 0.243, "(10-10)": 0.141, "(11-20)": 0.142, "(10-11)": 0.234}}, "LAK": {"rho_lambda_1e-16_ohm_m2": {"along a": 60.9, "along c": 25.0, "mean": 41.2}, "mean_speed_1e5_m_s": 3.98, "ballistic_conductance_1e15_S_m2": {"(0001)": 0.235, "(10-10)": 0.13, "(11-20)": 0.131, "(10-11)": 0.224}}, "HSE06": {"rho_lambda_1e-16_ohm_m2": {"along a": 58.3, "along c": 25.0, "mean": 40.4}, "mean_speed_1e5_m_s": 4.55, "ballistic_conductance_1e15_S_m2": {"(0001)": 0.237, "(10-10)": 0.136, "(11-20)": 0.136, "(10-11)": 0.226}}, "r²SCAN with spin–orbit coupling": {"rho_lambda_1e-16_ohm_m2": {"along a": 58.9, "along c": 24.6, "mean": 40.2}, "mean_speed_1e5_m_s": 3.95, "ballistic_conductance_1e15_S_m2": {"(0001)": 0.242, "(10-10)": 0.134, "(11-20)": 0.135, "(10-11)": 0.229}}}, "at_0_K": {"Hall_coefficient_1e-10_m3_C": {"r²SCAN": {"equal_mean_free_paths": {"field along a": 5.59, "field along c": -25.8, "mean": -4.87}, "equal_relaxation_times": {"field along a": 3.44, "field along c": -16.3, "mean": -3.15}}, "LAK": {"equal_mean_free_paths": {"field along a": 5.67, "field along c": -24.5, "mean": -4.38}, "equal_relaxation_times": {"field along a": 4.08, "field along c": -14.9, "mean": -2.25}}, "HSE06": {"equal_mean_free_paths": {"field along a": 5.86, "field along c": -20.8, "mean": -3.02}, "equal_relaxation_times": {"field along a": 6.4, "field along c": -13.9, "mean": -0.384}}, "r²SCAN with spin–orbit coupling": {"equal_mean_free_paths": {"field along a": 4.11, "field along c": -23.8, "mean": -5.18}, "equal_relaxation_times": {"field along a": 4.16, "field along c": -9.73, "mean": -0.47}}}, "largest_change_of_a_component_with_finer_meshes_and_sheets_in_r²SCAN": {"equal_mean_free_paths": {"1e-10_m3_C": 0.046, "percent_of_the_largest_component": 0.2}, "equal_relaxation_times": {"1e-10_m3_C": 0.074, "percent_of_the_largest_component": 0.5}}}, "copper_calculated_likewise": {"Hall_coefficient_at_295_K_1e-10_m3_C": {"with_the_phonons'_scattering": {"r²SCAN": -0.399, "PBEsol": -0.389, "RPBE": -0.477}, "equal_mean_free_paths": {"r²SCAN": -0.357, "PBEsol": -0.358, "LAK": -0.35, "HSE06": -0.375}, "equal_relaxation_times": {"r²SCAN": -0.452, "PBEsol": -0.453, "LAK": -0.444, "HSE06": -0.472}}, "transverse_magnetoresistance_at_100_T_nm_percent": {"r²SCAN": 0.027, "PBEsol": 0.027, "LAK": 0.027, "HSE06": 0.028}}, "structure_in_r²SCAN": {"conventional_cell": {"lengths_A": [7.8566, 7.8566, 4.217], "angles_deg": [90.0, 90.0, 120.0]}, "primitive_vectors_A": [[7.8566, 0.0, 0.0], [-3.9283, 6.804, 0.0], [0.0, 0.0, 4.217]], "fractional_sites": [["La", 0.4111, 0.0, 0.0], ["La", 0.0, 0.4111, 0.0], ["La", 0.5889, 0.5889, 0.0], ["Pd", 0.0, 0.0, 0.0], ["Pd", 0.3333, 0.6667, 0.5], ["Pd", 0.6667, 0.3333, 0.5], ["Pb", 0.7466, 0.0, 0.5], ["Pb", 0.0, 0.7466, 0.5], ["Pb", 0.2534, 0.2534, 0.5]]}, "notes_on_the_results": {"doubts": ["In r²SCAN its bands' parts of the mean Hall coefficient for equal paths nearly cancel, so unequal scattering could change even its sign.", "In r²SCAN its ρλ differs 2.4-fold between directions, so a polycrystal's Hall coefficient can lie far from this mean."]}, "run_times": ["r²SCAN relaxation of the crystal, with a search for lower electronic states, in our DFT code (9 atoms): 140 s on 32 vCPUs (AMD EPYC 9755).", "r²SCAN Fermi sheets at 295 K, with their orbits in a magnetic field, in our DFT code (9 atoms): 188 s on 16 vCPUs (AMD EPYC).", "r²SCAN Fermi sheets at 0 K, with their orbits in a magnetic field, in our DFT code, 2 runs (9 atoms): 44 to 86 s each on 16 vCPUs (Intel Xeon).", "PBEsol Fermi sheets at 295 K, with their orbits in a magnetic field, in our DFT code (9 atoms): 210 s on 16 vCPUs (Intel Xeon).", "LAK Fermi sheets at 295 K, with their orbits in a magnetic field, in our DFT code (9 atoms): 137 s on 16 vCPUs (Intel Xeon).", "LAK Fermi sheets at 0 K, with their orbits in a magnetic field, in our DFT code (9 atoms): 37 s on 16 vCPUs (AMD EPYC).", "HSE06 Fermi sheets at 295 K, with their orbits in a magnetic field, in our DFT code (9 atoms): 172 s on 16 vCPUs (Intel Xeon).", "HSE06 Fermi sheets at 0 K, with their orbits in a magnetic field, in our DFT code (9 atoms): 312 s on 16 vCPUs (Intel Xeon).", "r²SCAN with spin–orbit coupling Fermi sheets at 295 K, with their orbits in a magnetic field, in our DFT code (9 atoms): 405 s on 16 vCPUs (Intel Xeon).", "r²SCAN with spin–orbit coupling Fermi sheets at 0 K, with their orbits in a magnetic field, in our DFT code (9 atoms): 163 s on 16 vCPUs (Intel Xeon)."]}